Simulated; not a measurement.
{"formula": "MnZn5", "space_group": "Amm2", "property": "Bader charges", "method": {"name": "r²SCAN, with Bader's analysis of the density", "program": "our DFT code", "known_error": "In our tests on over 100 crystals, our DFT code's and VASP's mean charges of an element differed by 0.01 e in the median, and by about 0.3 e at most, in perchlorates, where our DFT code's match a calculation with all the electrons."}, "notes": ["Sites are numbered by element in the order of the structure's list, and are given only where an element's atoms differ by 0.05 e or more.", "A Bader charge is not an oxidation state: in a salt it's usually smaller, and in an alloy it also counts how the atoms share the space.", "Our own script averages the atoms' charges, and gives any maximum of the density on a bond between two like atoms of a non-metal or metalloid to those atoms.", "Electrons between the atoms, as in an electride, count as an atom's unless the density has a maximum there.", "The remaining notes are on the crystal's structure and ground state.", "r²SCAN can give a metal moments that are too large, or that the real one lacks, and can choose the wrong order."], "caution": "The crystal's structure or ground state is in some doubt; see the notes after the results.", "values": {"mean_charges_e": {"Mn": 0.38, "Zn": -0.08}, "charges_of_unlike_sites_e": {"Zn1": -0.1, "Zn2": -0.09, "Zn3": 0.0, "Zn4": -0.17, "Zn5": -0.02}, "mean_basin_volumes_Å3": {"Mn": 13.0, "Zn": 14.3}}, "structure": {"cell": {"a": 4.325, "b": 2.786, "c": 14.056}, "sites": [["Mn", "2a", 0, 0, 0], ["Zn", "2a", 0, 0, 0.334], ["Zn", "2a", 0, 0, 0.6635], ["Zn", "2b", 0.5, 0, 0.2189], ["Zn", "2b", 0.5, 0, 0.5516], ["Zn", "2b", 0.5, 0, 0.8877]], "relaxed_in": "r²SCAN", "starting_structure": "a calculated one from the Alexandria database"}, "ground_state": {"method": "r²SCAN", "program": "our DFT code", "energy_above_hull_meV_per_atom": 35, "magnetic_order": "antiferromagnetic", "kind_of_order_is_decided_in_this_method": false}, "notes_on_the_results": {"notes": ["The remaining notes are on the crystal's structure and ground state.", "Another structure of this formula, one from Alexandria in space group Cmmm, lies 24 meV per atom below the crystal.", "The magnetic order is undecided, since the lowest states are too close to rank with confidence.", "In its magnetic order, a distortion shifts atoms by up to 0.02 Å, which is averaged out in the structure that is given."]}, "run_times": {"this_property": ["Our DFT code, r²SCAN single point with Bader charges (24 atoms, 280 k-points, spin-polarised): 7.5 min on 16 vCPUs (Intel Xeon)."]}}